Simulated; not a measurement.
{"formula": "BaSrCu2Sn4", "space_group": "Amm2", "property": "Bader charges", "method": {"name": "r²SCAN, with Bader's analysis of the density", "program": "our DFT code", "known_error": "In our tests on over 100 crystals, our DFT code's and VASP's mean charges of an element differed by 0.01 e in the median, and by about 0.3 e at most, in perchlorates, where our DFT code's match a calculation with all the electrons."}, "notes": ["Sites are numbered by element in the order of the structure's list, and are given only where an element's atoms differ by 0.05 e or more.", "A Bader charge is not an oxidation state: in a salt it's usually smaller, and in an alloy it also counts how the atoms share the space.", "Our own script averages the atoms' charges, and gives any maximum of the density on a bond between two like atoms of a non-metal or metalloid to those atoms.", "Electrons between the atoms, as in an electride, count as an atom's unless the density has a maximum there.", "The values leave out spin–orbit coupling."], "values": {"mean_charges_e": {"Ba": 1.23, "Sr": 1.4, "Cu": -0.4, "Sn": -0.46}, "charges_of_unlike_sites_e": {"Cu1": -0.43, "Cu2": -0.36, "Sn1": -0.23, "Sn2": -0.7, "Sn3": -0.67, "Sn4": -0.23}, "mean_basin_volumes_Å3": {"Ba": 27.2, "Sr": 20.7, "Cu": 18.7, "Sn": 31.5}}, "structure": {"cell": {"a": 4.604, "b": 4.719, "c": 19.464}, "sites": [["Ba", "2a", 0, 0, 0], ["Sr", "2b", 0.5, 0, 0.217], ["Cu", "2a", 0, 0, 0.7866], ["Cu", "2b", 0.5, 0, 0.4316], ["Sn", "2a", 0, 0, 0.3575], ["Sn", "2a", 0, 0, 0.6543], ["Sn", "2b", 0.5, 0, 0.568], ["Sn", "2b", 0.5, 0, 0.8571]], "relaxed_in": "r²SCAN", "starting_structure": "a calculated one from the Open Quantum Materials Database"}, "ground_state": {"method": "r²SCAN", "program": "our DFT code", "energy_above_hull_meV_per_atom": 15, "magnetic_order": "none"}, "run_times": {"this_property": ["Our DFT code, r²SCAN single point with Bader charges (8 atoms, 448 k-points): 60 s on 4 vCPUs (AMD EPYC)."]}}